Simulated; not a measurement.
{"formula": "IrSiTe", "space_group": "P2_1/c", "property": "Seebeck coefficient against doping and temperature", "of": {"carriers": "electrons"}, "method": {"name": "Boltzmann equation at a constant relaxation time, on HSE06's bands with spin–orbit coupling, as our own script fitted them to its levels and r²SCAN's", "program": "The DFT code and BoltzTraP2 26.3.1", "known_error": "In our only tests with gaps over 1 eV in r²SCAN, on three oxides and TiCoSb, whose gaps reach 2.2 eV, it fell short of all 14 measured coefficients, typically by a third."}, "notes": ["BoltzTraP2 interpolated the bands from 573 k-points that symmetry leaves distinct, and misses further points near the edges by about 3 meV.", "Each mass is that of one parabolic band with as many electrons and the same conductivity or Seebeck coefficient.", "The values without an axis are for grains of all orientations side by side. In so low a symmetry the axes are the conductivity's principal ones, which are found anew at each doping and temperature.", "While one sign of carrier conducts, the coefficient depends on how the relaxation time changes with energy, and not on its length. The second set of values has scattering in proportion to the density of states, which in doped crystals missed measurements by more, nearly always falling short, and sometimes had the wrong sign.", "Doping only moves the Fermi level in the static crystal's bands, which is crude at 10²¹ per cm³. Phonon drag and polarons are left out, and whether the crystal can be so doped or so heated isn't calculated."], "caution": "Some of these results are doubtful; see the notes after them.", "values": {"net_doping_per_cm3": [1e+18, 1e+19, 1e+20, 1e+21], "seebeck_coefficient_microvolt_per_K": {"300 K": [-623, -427, -244, -97], "600 K": [-733, -535, -339, -157], "900 K": [-776, -580, -382, -190]}, "seebeck_coefficient_with_scattering_by_density_of_states_microvolt_per_K": {"300 K": [-506, -311, -138, -41], "600 K": [-635, -438, -247, -98], "900 K": [-703, -511, -316, -144]}, "seebeck_coefficient_by_axis_microvolt_per_K": {"best conducting": {"300 K": [-615, -419, -233, -112], "600 K": [-760, -562, -364, -172], "900 K": [-794, -597, -399, -202]}, "second": {"300 K": [-588, -393, -265, -79], "600 K": [-716, -518, -322, -142], "900 K": [-763, -567, -370, -180]}, "third": {"300 K": [-675, -477, -235, -95], "600 K": [-715, -518, -323, -148], "900 K": [-760, -566, -369, -178]}}, "conductivity_over_relaxation_time_1e18_per_ohm_m_s": {"300 K": [0.029, 0.29, 3.0, 27], "600 K": [0.026, 0.26, 2.6, 23], "900 K": [0.022, 0.22, 2.2, 20]}, "conductivity_over_relaxation_time_by_axis_1e18_per_ohm_m_s": {"best conducting": {"300 K": [0.032, 0.32, 3.3, 35], "600 K": [0.031, 0.31, 3.1, 31], "900 K": [0.029, 0.29, 2.9, 28]}, "second": {"300 K": [0.03, 0.3, 2.9, 26], "600 K": [0.026, 0.26, 2.5, 21], "900 K": [0.02, 0.2, 2.0, 18]}, "third": {"300 K": [0.024, 0.25, 2.8, 21], "600 K": [0.022, 0.22, 2.1, 18], "900 K": [0.017, 0.17, 1.7, 15]}}, "undoped_seebeck_coefficient_microvolt_per_K": {"900 K": 341}, "undoped_seebeck_coefficient_with_scattering_by_density_of_states_microvolt_per_K": {"900 K": 593}, "undoped_seebeck_coefficient_by_axis_microvolt_per_K": {"best conducting": {"900 K": 572}, "second": {"900 K": 314}, "third": {"900 K": -139}}, "undoped_conductivity_over_relaxation_time_1e18_per_ohm_m_s": {"900 K": 0.0018}, "undoped_conductivity_over_relaxation_time_by_axis_1e18_per_ohm_m_s": {"best conducting": {"900 K": 0.0026}, "second": {"900 K": 0.0015}, "third": {"900 K": 0.0012}}, "undoped_carriers_of_each_sign_per_cm3": {"900 K": 2.6e+16}, "fermi_level_above_the_conduction_band_bottom_eV": {"300 K": [-0.1, -0.04, 0.02, 0.13], "600 K": [-0.29, -0.17, -0.05, 0.1], "900 K": [-0.5, -0.32, -0.14, 0.06]}, "conductivity_mass_in_electron_masses": {"300 K": [0.98, 0.98, 0.94, 1.0], "600 K": [1.1, 1.1, 1.1, 1.2], "900 K": [1.3, 1.3, 1.3, 1.4]}, "seebeck_mass_in_electron_masses": {"300 K": [2.7, 2.8, 3.0, 3.5], "600 K": [3.2, 3.2, 3.2, 3.3], "900 K": [3.0, 3.0, 3.0, 2.9]}, "highest_power_factor_over_relaxation_time_1e10_W_per_m_K2_s": {"300 K": 28, "600 K": 58, "900 K": 73}, "doping_at_that_power_factor_per_cm3": {"300 K": 6e+20, "600 K": 9e+20, "900 K": 1e+21}, "seebeck_coefficient_at_that_power_factor_microvolt_per_K": {"300 K": -128, "600 K": -165, "900 K": -190}, "gap_of_these_bands_eV": 1.51}, "structure": {"cell": {"a": 6.358, "b": 6.289, "c": 6.363, "beta": 113.54}, "sites": [["Ir", "4e", 0.2108, 0.016, 0.2058], ["Si", "4e", 0.143, 0.1477, 0.8328], ["Te", "4e", 0.3405, 0.6191, 0.1417]], "relaxed_in": "r²SCAN", "starting_structure": "a calculated one from the Alexandria database"}, "ground_state": {"method": "r²SCAN", "program": "dft", "energy_above_hull_meV_per_atom": 0, "magnetic_order": "none"}, "notes_on_the_results": {"notes": ["The bands are r²SCAN's, corrected by a fit to HSE06's own levels at 39 k-points. Near the edges the fit misses a point that is left out of it by about 6 meV, on average.", "The bands have a gap of 1.51 eV, against a gap of 1.12 eV in r²SCAN with spin–orbit coupling.", "Within 0.3 eV of their bottom, the conduction bands have minima at Γ (one valley), at a point near k = (0.12, 0.38, −0.42) (4 valleys, 0.04 eV higher), at the zone-boundary point k = (0.5, 0.5, −0.5) (one valley, 0.05 eV higher), at a point near k = (0.22, 0.47, 0.17) (2 valleys, 0.09 eV higher) and further off at other points. Here k is in the reciprocal axes of the conventional cell. Valleys with a barrier of under 15 meV between them count as one.", "The undoped values hang on the gap, and the coefficient above all on the assumption that electrons and holes have the same relaxation time. At 900 K they hold only for a perfect crystal, since a real one's defects can outnumber so few carriers. At 300 and 600 K the gap is too wide for the sums to give them.", "The highest power factor is sought among the dopings of 10¹⁷ to 10²¹ per cm³ that give the coefficient the carriers' own sign, and leave the Fermi level within 0.5 eV of the gap. At 900 K it is still rising at one of those limits.", "The remaining notes are on the crystal's structure and ground state.", "Without spin–orbit coupling, a narrow gap in r²SCAN of a compound of Sb, Te, Hg or Tl can be too wide as well as too narrow."]}, "run_times": {"this_property": ["r²SCAN+SOC single point with band energies, 10 runs (12 atoms, 40 k-points): from 9 s (bands at 9 k-points) to 98 s (bands at 85 k-points) on 16 vCPUs, summing to 5.7 min.", "Gaussian-process model of a hybrid's correction to the bands, 3 runs: 2 to 4 s each on 4 vCPUs (AMD EPYC), summing to 9 s.", "HSE06+SOC single point with band energies, 3 runs (12 atoms, 20 k-points, light settings): from 80 s (bands at 9 k-points) to 2.0 min (bands at 12 k-points) on 16 vCPUs (AMD EPYC), summing to 5.1 min.", "BoltzTraP2, band interpolation and Boltzmann transport (12 atoms, 9 bands, 573 irreducible k-points): 11 s on 4 vCPUs (AMD EPYC).", "BoltzTraP2, band interpolation and search for valleys (12 atoms, 9 bands, 573 irreducible k-points): 7 s on 4 vCPUs (AMD EPYC).", "Together these used 2.9 vCPU-hours."]}}